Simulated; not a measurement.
{"formula": "Sr2La2MgMnO8", "space_group": "P4/mmm", "property": "Bader charges", "method": {"name": "r²SCAN+U (U = 1.7 eV on Mn), with Bader's analysis of the density", "program": "our DFT code", "known_error": "In our tests on over 100 crystals, our DFT code's and VASP's mean charges of an element differed by 0.01 e in the median, and by about 0.3 e at most, in perchlorates, where our DFT code's match a calculation with all the electrons."}, "notes": ["Sites are numbered by element in the order of the structure's list, and are given only where an element's atoms differ by 0.05 e or more.", "A Bader charge is not an oxidation state: in a salt it's usually smaller, and in an alloy it also counts how the atoms share the space.", "Our own script averages the atoms' charges, and gives any maximum of the density on a bond between two like atoms of a non-metal or metalloid to those atoms.", "The remaining notes are on the crystal's structure and ground state.", "In our tests on oxides, the gap in r²SCAN with a U missed measured ones by 0.5 eV on average, and was about as often too wide as too narrow.", "r²SCAN+U can choose the wrong magnetic order, or give one to a crystal that really has none."], "structure": {"cell": {"a": 3.819, "c": 12.6}, "sites": [["Sr", "2g", 0, 0, 0.3604], ["La", "2h", 0.5, 0.5, 0.139], ["Mg", "1a", 0, 0, 0], ["Mn", "1d", 0.5, 0.5, 0.5], ["O", "2e", 0, 0.5, 0.5], ["O", "2f", 0, 0.5, 0], ["O", "2g", 0, 0, 0.1718], ["O", "2h", 0.5, 0.5, 0.3439]], "relaxed_in": "r²SCAN+U (U = 1.7 eV on Mn)", "starting_structure": "a calculated one from the Alexandria database"}, "values": {"mean_charges_e": {"Sr": 1.58, "La": 2.1, "Mg": 1.73, "Mn": 1.98, "O": -1.38}, "charges_of_unlike_sites_e": {"O1": -1.24, "O2": -1.49, "O3": -1.48, "O4": -1.32}, "mean_basin_volumes_Å3": {"Sr": 15.4, "La": 18.5, "Mg": 4.0, "Mn": 6.7, "O": 13.2}}, "ground_state": {"method": "r²SCAN+U", "program": "our DFT code", "energy_above_hull_meV_per_atom": 78, "magnetic_order": "antiferromagnetic"}, "notes_on_the_results": {"notes": ["The remaining notes are on the crystal's structure and ground state.", "The crystal lies 78 meV per atom above another structure of this formula, one from the Materials Project in space group Pmm2."]}, "run_times": {"this_property": ["Our DFT code, r²SCAN+U single point with Bader charges (28 atoms, 100 k-points, spin-polarised): 34 s on 16 vCPUs (Intel Xeon)."]}}